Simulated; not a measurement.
{"formula": "Na2Ga2GeO6", "space_group": "C2/m", "property": "point defect", "of": {"defect": "Ge vacancy"}, "method": {"name": "HSE06 supercell at one k-point, with the atoms held where r²SCAN left them after a search in PBEsol, and corrected for its size", "program": "VASP 6.6.1, with our DFT code for the band gap and the permittivities, and pydefect 0.10.1 for the correction", "known_error": "This sort of defect wasn't checked systematically, but donors' levels deeper than 0.1 eV were 0.3 eV from measured ones on average, and anion vacancies' 0.5 eV; it binds localised holes less deeply than our study in r²SCAN, by up to 2 eV in the widest gaps."}, "notes": ["Charges from +2 to −4 were calculated, in a supercell of 88 atoms whose images lie 10.1 Å apart. There, at one mean-value k-point, away from Γ, VASP relaxed 58 defect structures with PBEsol, and then, with r²SCAN, the best at each charge that the defect held. A relaxation stops, often at its first step in the second functional, once it is predicted to gain under 4 meV more in the first or 8 meV in the second, and that gain is counted. One that runs out of steps may have up to 50 meV left. The size correction (after Kumagai and Oba) uses a static permittivity of 5.2 to 11.1 by axis.", "VASP then ran HSE06 on six of the defect's structures and on the perfect cell, with the atoms held. Those are the states that were stable in r²SCAN or might become so, and the hybrid hasn't tested any other charge. The valence-band top is the perfect cell's highest level, moved by r²SCAN's step from its k-point to the true top, and the gap of 5.2 eV is HSE06's by our DFT code.", "At a charge of −2 or above, the vacancy's holes can bond the anions around it in many ways. So further starting structures brought those anions together, or moved one towards the empty site. The most promising new structures, if any, were also relaxed in r²SCAN, and count where it finds them clearly lower. A still lower one isn't ruled out.", "Only the nearest neighbours are listed, so longer bonds may be left out.", "The remaining notes are on the crystal's structure and ground state.", "The gap in r²SCAN is typically 20 to 30% too narrow, by our tests."], "caution": "Some of these results are doubtful; see the notes after them.", "values": {"host_band_gap_eV": 5.15, "stable_charges": [1, 0, -3, -4], "transition_levels": [{"charges": "+1/0", "above_valence_band_eV": 1.3, "below_conduction_band_eV": 3.85}, {"charges": "0/-3", "above_valence_band_eV": 2.58, "below_conduction_band_eV": 2.57}, {"charges": "-3/-4", "above_valence_band_eV": 3.29, "below_conduction_band_eV": 1.86}]}, "structure": {"cell": {"a": 5.074, "b": 8.725, "c": 5.719, "beta": 107.57}, "sites": [["Na", "4g", 0, 0.1696, 0], ["Ga", "4h", 0, 0.3344, 0.5], ["Ge", "2c", 0, 0, 0.5], ["O", "4i", 0.254, 0, 0.3145], ["O", "8j", 0.222, 0.1626, 0.6887]], "relaxed_in": "r²SCAN", "starting_structure": "a calculated one from the Alexandria database"}, "ground_state": {"method": "r²SCAN", "program": "our DFT code", "energy_above_hull_meV_per_atom": 12, "magnetic_order": "none"}, "notes_on_the_results": {"notes": ["As the Fermi level rises through the gap, the defect's charge goes from +1 to 0, then −3, then −4. (+1/0) lies 1.30 eV above the valence-band top and 3.85 eV below the conduction-band bottom. (0/−3) lies 2.58 eV above the valence-band top and 2.57 eV below the conduction-band bottom. It takes more than one electron at once (negative U), and there the charge −1 lies 0.53 eV higher and −2 lies 0.40 eV higher. (−3/−4) lies 3.29 eV above the valence-band top and 1.86 eV below the conduction-band bottom.", "Counting from the valence-band top, the study from r²SCAN's energies, in the same gap, has (+1/0) at 1.41 eV; (0/−3) unsettled at 2.25 eV; (−3/−4) at 4.04 eV. That study's energy at a charge of −3 isn't plain r²SCAN's, whose self-interaction tends to spread a carrier. The trapped hole's energy is taken from its orbital, as calculated in the same structure without that carrier.", "At a charge of −4, its 6 nearest O (at first 1.90 to 1.93 Å away) move about 0.3 Å outwards. At a charge of −3, with one unpaired electron and 80% of the atoms' spin on one O, its 6 nearest O (at first 1.90 to 1.93 Å away) move about 0.25 Å outwards. At a charge of 0, one O atom nearby moves 1.7 Å, into the empty site, and then has 2 O at 1.49 Å. At a charge of +1, with one unpaired electron and 84% of the atoms' spin on three O, one O atom nearby moves 1.7 Å, and then has 2 O at 1.39 Å.", "At a charge of +1, HSE06 leaves a force of 1.9 eV/Å, net of any in the perfect cell, on an atom, so that state might gain up to some tenths of an eV by relaxing. With self-interaction taken out, the study in r²SCAN traps a hole 4.04 eV from the valence-band top, at a charge of −3. Methods can differ by half an eV or more on such a carrier, even on one structure.", "HSE06 often makes so wide a gap too narrow, by a few tenths of an eV or, in the widest, by over 2 eV, so levels may lie further from one edge or both than is given, and one just inside the true gap may be missed."]}, "run_times": {"this_property": ["Our DFT code, r²SCAN single point (11 atoms, 84 k-points): 10 s on 4 vCPUs (Intel Xeon).", "Our DFT code, HSE06 single point with band energies (11 atoms, 45 k-points, bands at 3 k-points): 18 s on 16 vCPUs (AMD EPYC).", "Our DFT code, r²SCAN single point with band energies (11 atoms, 180 k-points, bands at 4 k-points): 20 s on 4 vCPUs (Intel Xeon).", "Our DFT code, r²SCAN DFPT Γ-point phonons, permittivity and Born charges with their ground state (11 atoms, 84 k-points, further k-points of its own for the field's response): 32 s on 16 vCPUs (Intel Xeon).", "pydefect, finite-size charge corrections, 65 runs: 2 to 6 s each on 4 vCPUs, summing to 2.8 min.", "Its runs, timed or not, include those on the perfect crystal, and the semilocal search for the defect's structures."]}}